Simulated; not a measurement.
{"formula": "Sr3TiIrO7", "space_group": "I4mm", "property": "Bader charges", "method": {"name": "r²SCAN, with Bader's analysis of the density", "program": "our DFT code", "known_error": "In our tests on over 100 crystals, our DFT code's and VASP's mean charges of an element differed by 0.01 e in the median, and by about 0.3 e at most, in perchlorates, where our DFT code's match a calculation with all the electrons."}, "notes": ["Sites are numbered by element in the order of the structure's list, and are given only where an element's atoms differ by 0.05 e or more.", "A Bader charge is not an oxidation state: in a salt it's usually smaller, and in an alloy it also counts how the atoms share the space.", "Our own script averages the atoms' charges, and gives any maximum of the density on a bond between two like atoms of a non-metal or metalloid to those atoms.", "Electrons between the atoms, as in an electride, count as an atom's unless the density has a maximum there.", "The values leave out spin–orbit coupling.", "The remaining notes are on the crystal's structure and ground state.", "Without a U, r²SCAN can turn an insulating oxide or halide with moments into a metal.", "The magnetic orders were compared without spin–orbit coupling, which is strong on Ir, and can change which is lowest.", "r²SCAN can give a metal moments that are too large, or that the real one lacks, and can choose the wrong order."], "caution": "The crystal's structure or ground state is in some doubt; see the notes after the results.", "values": {"mean_charges_e": {"Sr": 1.61, "Ti": 2.32, "Ir": 1.81, "O": -1.28}, "charges_of_unlike_sites_e": {"O1": -1.39, "O2": -1.25, "O3": -1.31, "O4": -1.34, "O5": -1.16}, "mean_basin_volumes_Å3": {"Sr": 16.1, "Ti": 6.7, "Ir": 11.4, "O": 12.9}}, "structure": {"cell": {"a": 3.918, "c": 20.424}, "sites": [["Sr", "2a", 0, 0, 0], ["Sr", "2a", 0, 0, 0.1823], ["Sr", "2a", 0, 0, 0.3693], ["Ti", "2a", 0, 0, 0.5859], ["Ir", "2a", 0, 0, 0.7816], ["O", "2a", 0, 0, 0.4907], ["O", "2a", 0, 0, 0.6822], ["O", "2a", 0, 0, 0.8812], ["O", "4b", 0, 0.5, 0.0871], ["O", "4b", 0, 0.5, 0.2792]], "relaxed_in": "r²SCAN", "starting_structure": "a calculated one, made by putting other elements into a structure from the Materials Project or the Crystallography Open Database and relaxing it with the learned potential PET-OMat"}, "ground_state": {"method": "r²SCAN", "program": "our DFT code", "energy_above_hull_meV_per_atom": 22, "magnetic_order": "ferromagnetic", "kind_of_order_is_decided_in_this_method": false}, "notes_on_the_results": {"notes": ["The remaining notes are on the crystal's structure and ground state.", "The magnetic order is undecided, since the lowest states are too close to rank with confidence.", "The Ir ions lie on a symmetry axis and, by a rough count from the net moment, may have their d level partly filled. Uniform strains that split it led to no clearly lower state, but no run started from a Jahn–Teller distortion that alternates from ion to ion. So r²SCAN could have missed a gap that needs such a distortion, or an order of the orbitals or charges.", "Spin–orbit coupling takes the ground state's largest spin moment from 0.46 to 0.25 μB."]}, "run_times": {"this_property": ["Our DFT code, r²SCAN single point with Bader charges (12 atoms, 784 k-points, spin-polarised): 45 s on 16 vCPUs (AMD EPYC)."]}}